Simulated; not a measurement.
{"formula": "SrCrN2", "space_group": "Cmce", "property": "magnetic ground state among collinear orders", "method": {"name": "r²SCAN", "program": "dft", "known_error": "On metals of V to Ni other than oxides and halides in our tests, it told rightly whether a magnet has a net moment or is an antiferromagnet in 82 of 96, made strong magnets' net moments 14% too large on average, and gave moments to 13 of 22 that have no magnetic order. Its competing phases and elements may have used one too. Put on one zero, their energies agreed within 0.13 meV per atom in nine of ten, but about one magnetic run in fifty ended in another state."}, "notes": ["The moments are spins alone, and a site's is that within a sphere whose radius is about 0.4 of its atom's shortest bond.", "A label such as N1 counts that element's sites, in the structure's order.", "Plain r²SCAN's moments in the antiferromagnetic metals that we tested were about right where the measured ones are large, but 1 to 2 μB too high where those are about 2 μB or less. Plain r²SCAN also gives moments, small or large, to many metals that have no magnetic order."], "caution": "Some of these results are doubtful; see the notes after them.", "values": {"magnetic_order": "antiferromagnetic", "kind_of_order_is_decided_in_this_method": true, "net_moment_μB_per_formula_unit": 0.0, "site_moments_μB": {"Cr": [1.08, -1.08], "N1": [0.1, -0.1]}, "list_of_orders": [{"order": "the ground state's order (spins opposed in all of the Cr–Cr pairs at 2.44 Å, none at 3.24 Å and none at 5.53 Å)", "energy_meV_per_magnetic_atom": -71}, {"order": "spins opposed in all of the Cr–Cr pairs at 2.44 Å, none at 3.24 Å and all at 5.53 Å", "energy_meV_per_magnetic_atom": -70}, {"order": "spins opposed in all of the Cr–Cr pairs at 2.44 Å, half at 3.24 Å and half at 5.53 Å", "energy_meV_per_magnetic_atom": -45}, {"order": "parallel spins (0.8 μB on Cr)", "energy_meV_per_magnetic_atom": 0}]}, "structure": {"cell": {"a": 5.626, "b": 11.215, "c": 7.399}, "sites": [["Sr", "8f", 0, 0.1694, 0.0712], ["Cr", "8f", 0, 0.058, 0.6409], ["N", "8e", 0.25, 0.3763, 0.25], ["N", "8f", 0, 0.1072, 0.402]], "relaxed_in": "r²SCAN", "starting_structure": "a guess, made by putting other elements into a structure that a learned potential had relaxed, and scaling its cell"}, "ground_state": {"method": "r²SCAN", "program": "dft", "energy_above_hull_meV_per_atom": 92}, "notes_on_the_results": {"notes": ["By their coarse meshes of k-points, the list's energies can be several meV off.", "Another structure of this formula, one from the Materials Project in space group P2_1/c, lies 9 meV per atom below the crystal.", "Spins are opposed in all of the Cr–Cr pairs at 2.46 Å and in none at 3.24 Å. The spins form (010) layers 1.3 to 4.3 Å apart, two up and two down.", "This is the lowest state found from 17 collinear starts. The list's distances and energies, per Cr, are from rougher runs with fewer k-points, on the structure relaxed from parallel spins. With the two compared states relaxed and with the full k-points, this state lies 73 meV per Cr below parallel spins. The list leaves out further states, from +4.1 up.", "The ground state's bands, in r²SCAN, touch or overlap only slightly, and that functional can close a real gap."]}}